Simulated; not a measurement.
{"fragment": "SiH4", "formula": "SiH4", "face": "hexagonal MoSi₂(10-11)", "about": "Part of a network of reactions for the thermal atomic layer deposition of MoSi2 on itself. The slab was cut from the crystal at rev-vdW-DF2's lattice (a = 4.612, c = 6.600 Å), and is 6.8 Å thick, with its lowest 45% of atoms held and Si outermost. In rev-vdW-DF2 it had the lowest surface energy, by only 0.7%, of 24 endings of 6 low-index faces that aren't polar, each in its smallest cell, at chemical potentials midway between those of the film's equilibria with its two neighbouring solids. In rev-vdW-DF2's tests of this slab with Cl, CO and an adatom, a finer k-mesh than the energies' moved an energy of adsorption by up to 0.02 eV (1.5%), a wider cell (where the site was the same) by 0.02 eV (1.3%), and more held layers by 0.03 eV (2.0%), where the percentages are of those energies' mean size. The solid MoSi2 of a cycle's reactions is the usual form, against which this one's static energy is +0.028 eV an atom in rev-vdW-DF2. The film is taken to be this form of the crystal, though it may grow in another, or be amorphous.", "method": "Plane-wave PAW DFT. rev-vdW-DF2 made the structures and vibrations, from starts that learned potentials proposed, and r²SCAN+rVV10, optB88-vdW and RPBE are single points on those structures. optB88-vdW is close kin to rev-vdW-DF2, so their agreement shows little, and RPBE has no dispersion, so it binds large fragments too weakly. A star marks what is adsorbed. Each fragment is alone in its cell on a clean face, where a film that grows is crowded and rough. Energies are electronic, with no zero-point energy unless they say so. The slab is Mo18Si42, with its lowest 27 atoms held, in a cell of 1.07 nm² by 25 Å, with a dipole correction. Its k-mesh is 2×2 shifted for structures and 3×3 for energies, which are extrapolated from a Gaussian smearing of 0.2 eV. Each energy had a search for lower electronic states. rev-vdW-DF2's also tested for a magnet, and the other methods have spin only where it found one. Free molecules and solids were relaxed in rev-vdW-DF2 too, in cells and meshes of their own, and each method has one cutoff for them and the slab. Atoms count as bonded within 1.22 times the sum of their covalent radii plus 0.1 Å, and hollows of different stacking aren't told apart. Wavenumbers are with the slab held still, so by the reduced mass the stretch of a bond to one of its atoms is too low, by up to about half where that atom is much the lighter.", "search": "The learned potential PET-MAD relaxed 32 starts, which were made by bringing the free molecule down onto the face, so a form that lies behind a barrier isn't among them. It then tried 16 changes to the lowest. Another learned potential relaxed 96 more starts. DFT relaxed 5 of the proposed structures.", "known_errors": ["Against 9 binding energies of H, O and small molecules on Ru, Rh and Ir, derived from measurements, the mean absolute error was 0.33 eV (29% of the mean size) in rev-vdW-DF2, 0.49 (43%) in r²SCAN+rVV10, 0.33 (29%) in optB88-vdW and 0.29 (25%) in RPBE. In rev-vdW-DF2, all of them were too strong. RPBE's error is mostly that of NH₃ and two alkanes, which it binds too weakly or not at all. In rev-vdW-DF2, 7 differences between them of over 0.2 eV (0.61 on average) were 25% off, and 100% had the right sign. So rev-vdW-DF2 missed our pass mark (0.2 eV and 25%, with differences under 50% off and 85% right in sign). Trends between faces are barely tested. No measured case had a halogen, a precursor or a large ligand, or was on Mo or a compound.", "A random 75 early fragments were searched again, about three times as hard and from another seed. In rev-vdW-DF2 that found a state over 0.1 eV lower (3% of a mean formation energy) in 6 of them, by at most 0.8 eV. The larger ones among them had had about 50 to 65 starts on PET-MAD, where later ones have 112."], "adsorption_energy_eV": {"reaction": "SiH4(g) → SiH4*", "rev-vdW-DF2": -0.23, "r²SCAN+rVV10": -0.23, "optB88-vdW": -0.28, "RPBE": 0.11, "range": "0.39 eV, 184% of their mean size (0.05 eV without RPBE)", "signs": "differ, but only by RPBE's"}, "desorption": {"about": "Whole, by detailed balance with an ideal gas, assuming that every collision sticks with no barrier, on 15 sites a nm². It may react sooner. The adsorbate's atoms vibrate harmonically on a rigid slab, with imaginary modes and those under 50 cm⁻¹ raised to that, which understates the entropy of what is loosely bound.", "°C": [200, 300, 400], "rev-vdW-DF2_zero_point_change_on_adsorbing_eV": 0.02, "free_energy_of_adsorption_at_10_Pa_eV": {"rev-vdW-DF2": [0.68, 0.85, 1.02], "r²SCAN+rVV10": [0.69, 0.86, 1.03], "optB88-vdW": [0.63, 0.8, 0.97]}, "log10_rate_constant_per_s": {"rev-vdW-DF2": [11.4, 11.6, 11.7], "r²SCAN+rVV10": [11.5, 11.7, 11.8], "optB88-vdW": [10.8, 11.2, 11.4], "range": [0.7, 0.5, 0.4]}, "unbound_at_this_structure_or_too_weakly_bound_for_a_rate_in": ["RPBE"]}, "in_rev-vdW-DF2": {"bonded": "no bond to the slab", "bonds_to_the_slab_Å": "none, and the nearest contact is 3.07 Å", "own_bonds_Å": {"Si1–H2": 1.49, "Si1–H3": 1.49, "Si1–H4": 1.49, "Si1–H5": 1.49}, "bader_charge_e": -0.02, "bader_charges_e": {"Si1": 2.62, "H2": -0.66, "H3": -0.66, "H4": -0.66, "H5": -0.65}, "work_function_eV": {"clean": 5.07, "with_it": 5.0}, "largest_move_of_a_slab_atom_Å": 0.0, "wavenumbers_cm-1": "34 41 68 82 106 123 874 874 878 939 939 2149 2163 2171 2178", "structure_Å": "Si1 0.00 0.00 3.01; H2 0.93 -1.09 2.61; H3 -1.34 -0.24 2.39; H4 0.53 1.31 2.54; H5 -0.14 0.02 4.49"}, "run_times": ["a search for a fragment's poses with the learned potential PET-MAD (65 atoms): 149 s on 16 vCPUs (AMD EPYC).", "relaxations with a learned potential, and not DFT (65 atoms): 11 s on one shared H100.", "rev-vdW-DF2 relaxation of a slab, 6 runs (60 to 65 atoms): 35 to 226 s each on 16 vCPUs (AMD EPYC, Intel Xeon).", "rev-vdW-DF2 single point on a slab, with a search for lower electronic states, 3 runs (60 to 65 atoms): 21 to 159 s each on 16 vCPUs (AMD EPYC, Intel Xeon).", "r²SCAN+rVV10 single point on a slab, with a search for lower electronic states, 2 runs (60 to 65 atoms): 94 to 226 s each on 16 vCPUs (Intel Xeon).", "optB88-vdW single point on a slab, with a search for lower electronic states, 2 runs (60 to 65 atoms): 38 to 61 s each on 16 vCPUs (Intel Xeon).", "RPBE single point on a slab, with a search for lower electronic states, 2 runs (60 to 65 atoms): 24 to 33 s each on 16 vCPUs (AMD EPYC, Intel Xeon).", "rev-vdW-DF2 force constants of an adsorbate by finite differences in the DFT code (65 atoms): 369 s on 16 vCPUs (Intel Xeon)."]}